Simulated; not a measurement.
{"formula": "Cs2NaLaF6", "space_group": "Fm-3m", "property": "electric field gradients and quadrupole couplings", "method": {"name": "r²SCAN", "program": "dft", "known_error": "In our tests on 74 crystals, 83 quadrupole couplings of various elements lay typically 10% from the measured ones, and within 25% four times in five, though small ones can be far off."}, "notes": ["The gradients are for atoms at rest. Vzz is the tensor's principal value of largest size.", "The remaining notes are on the crystal's structure and ground state.", "The gap of a halide in r²SCAN is typically 25 to 35% too narrow, by our tests."], "structure": {"cell": {"a": 9.247}, "sites": [["Cs", "8c", 0.25, 0.25, 0.25], ["Na", "4a", 0, 0, 0], ["La", "4b", 0.5, 0.5, 0.5], ["F", "24e", 0.2492, 0, 0]], "relaxed_in": "r²SCAN", "starting_structure": "a calculated one from the Alexandria database"}, "values": {"sites": {"Cs": {"Vzz_1e21_V_per_m2": 0.0}, "Na": {"Vzz_1e21_V_per_m2": 0.0}, "La": {"Vzz_1e21_V_per_m2": 0.0}, "F": {"Vzz_1e21_V_per_m2": -0.2, "asymmetry": 0.0, "Vzz_axis": "along ⟨100⟩ (along its bonds to La and Na)"}}}, "ground_state": {"method": "r²SCAN", "program": "dft", "energy_above_hull_meV_per_atom": 21, "magnetic_order": "none"}, "notes_on_the_results": {"notes": ["Among the atoms of F, Vzz lies along 3 different directions.", "By Löwdin's projections, F's p orbital along the axis of Vzz holds 1.87 electrons, and the two across it 1.88 each on average. These counts move charge from anions to cations, so they compare only between sites with like neighbours, and to about 0.03 electron. In our tests an imbalance of under 0.2 electron followed the gradient poorly."]}, "run_times": {"this_property": ["r²SCAN single point with electric field gradients (10 atoms, 6×6×6 k-mesh): 3 s on 4 vCPUs (AMD EPYC).", "r²SCAN single point (10 atoms, 6×6×6 k-mesh): 4 s on 4 vCPUs (AMD EPYC).", "Together these used 28 vCPU-seconds."]}}